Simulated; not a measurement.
{"formula": "RbNdP4O12", "space_group": "P2_1/c", "property": "band gap", "method": {"name": "HSE06, without phonons or spin–orbit coupling", "program": "our DFT code"}, "notes": ["Real 4f levels can lie within the gap, and absorb light below it.", "Coordinates of k are in the reciprocal axes of the conventional cell.", "The remaining notes are on the crystal's structure and ground state.", "Nd is calculated as trivalent, with its 4f electrons held in the core, so their moment and levels are left out. Its PAW file is pslibrary's, regenerated with an added f projector that was set by agreement with VASP."], "values": {"band_gap_eV": 7.47, "gap_type": "direct", "valence_top_at": "Γ", "conduction_bottom_at": "Γ", "least_direct_gap_eV": 7.47}, "structure": {"cell": {"a": 10.514, "b": 9.092, "c": 12.941, "beta": 125.17}, "sites": [["Rb", "4e", 0.2426, 0.0715, 0.0433], ["Nd", "4e", 0.3157, 0.7271, 0.8158], ["P", "4e", 0.0242, 0.0263, 0.2742], ["P", "4e", 0.1973, 0.6019, 0.0209], ["P", "4e", 0.3197, 0.1726, 0.3588], ["P", "4e", 0.3836, 0.0959, 0.7395], ["O", "4e", 0.0393, 0.5423, 0.8955], ["O", "4e", 0.0664, 0.5843, 0.7133], ["O", "4e", 0.1327, 0.594, 0.3067], ["O", "4e", 0.1527, 0.3449, 0.8357], ["O", "4e", 0.16, 0.7041, 0.0898], ["O", "4e", 0.2616, 0.0522, 0.5949], ["O", "4e", 0.2732, 0.2068, 0.7514], ["O", "4e", 0.301, 0.6538, 0.9852], ["O", "4e", 0.3637, 0.0355, 0.3238], ["O", "4e", 0.4235, 0.2404, 0.4859], ["O", "4e", 0.4238, 0.534, 0.3231], ["O", "4e", 0.4871, 0.6816, 0.7467]], "relaxed_in": "r²SCAN", "starting_structure": "a measured one from the Crystallography Open Database"}, "ground_state": {"method": "r²SCAN", "program": "our DFT code", "energy_above_hull_meV_per_atom": 0, "band_gap_eV": 6.34, "magnetic_order_without_4f_moments": "none"}, "notes_on_the_results": {"notes": ["The valence bands are as high at a point near k = (0.13, 0.28, −0.35), to within 0.01 eV."], "on_the_method": {"known_error": "In our tests on 19 crystals other than halides to which it gave over 6 eV, HSE06 missed the measured gap, mostly an edge of absorption, by 0.65 eV on average, and was usually too narrow."}}, "run_times": {"this_property": ["Our DFT code, HSE06 single point with band energies (72 atoms, 6 k-points, bands at 7 k-points): 10 min on 32 vCPUs (Intel Xeon)."]}}